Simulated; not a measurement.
{"formula": "Ba4Au2AsP", "space_group": "P2/m", "property": "Seebeck coefficient against doping and temperature", "of": {"carriers": "holes"}, "method": {"name": "Boltzmann equation at a constant relaxation time, on r²SCAN's bands with spin–orbit coupling and without rVV10", "program": "The DFT code and BoltzTraP2 26.3.1", "known_error": "In our tests on 18 doped crystals with gaps under 1 eV in r²SCAN, it missed 76 measured coefficients by 24 μV/K in the median, and nine in ten by under 100."}, "notes": ["BoltzTraP2 interpolated the bands from 194 k-points that symmetry leaves distinct, and misses further points near the edges by about 2 meV.", "Each mass is that of one parabolic band with as many holes and the same conductivity or Seebeck coefficient. Those are of the holes alone, and count the undoped crystal's own among them.", "The values without an axis are for grains of all orientations side by side. In so low a symmetry the axes are the conductivity's principal ones, which are found anew at each doping and temperature.", "While one sign of carrier conducts, the coefficient depends on how the relaxation time changes with energy, and not on its length. The second set of values has scattering in proportion to the density of states, which in doped crystals missed measurements by more, nearly always falling short, and sometimes had the wrong sign.", "Doping only moves the Fermi level in the static crystal's bands, which is crude at 10²¹ per cm³. Phonon drag and polarons are left out, and whether the crystal can be so doped or so heated isn't calculated.", "The remaining notes are on the crystal's structure and ground state.", "With spin–orbit coupling a gap in r²SCAN+rVV10 is usually too narrow, so it needn't be nearer the real one than the gap without."], "caution": "Some of these results are doubtful; see the notes after them.", "structure": {"cell": {"a": 7.964, "b": 4.74, "c": 8.211, "beta": 110.1}, "sites": [["Ba", "2m", 0.2737, 0, 0.7541], ["Ba", "2n", 0.2749, 0.5, 0.2619], ["Au", "1a", 0, 0, 0], ["Au", "1f", 0, 0.5, 0.5], ["As", "1e", 0.5, 0.5, 0], ["P", "1g", 0.5, 0, 0.5]], "relaxed_in": "r²SCAN+rVV10", "starting_structure": "a calculated one from the Alexandria database"}, "values": {"net_doping_per_cm3": [1e+18, 1e+19, 1e+20, 1e+21], "seebeck_coefficient_microvolt_per_K": {"300 K": [682, 484, 293, 132], "600 K": [-158, 581, 414, 226], "900 K": [-395, -318, 381, 280]}, "seebeck_coefficient_with_scattering_by_density_of_states_microvolt_per_K": {"300 K": [561, 363, 173, 18], "600 K": [-605, 162, 308, 131], "900 K": [-365, -410, -203, 201]}, "seebeck_coefficient_by_axis_microvolt_per_K": {"best conducting": {"300 K": [673, 476, 284, 125], "600 K": [-285, 587, 411, 225], "900 K": [-415, -383, 405, 281]}, "second": {"300 K": [679, 481, 290, 130], "600 K": [-31, 588, 421, 237], "900 K": [-389, -260, 402, 293]}, "third": {"300 K": [701, 504, 313, 148], "600 K": [-149, 562, 408, 214], "900 K": [-374, -298, 314, 262]}}, "conductivity_over_relaxation_time_1e18_per_ohm_m_s": {"300 K": [0.0084, 0.083, 0.78, 5.2], "600 K": [0.011, 0.037, 0.36, 3.1], "900 K": [0.35, 0.21, 0.29, 2.5]}, "conductivity_over_relaxation_time_by_axis_1e18_per_ohm_m_s": {"best conducting": {"300 K": [0.011, 0.11, 1.0, 6.4], "600 K": [0.011, 0.046, 0.44, 3.8], "900 K": [0.42, 0.24, 0.35, 3.1]}, "second": {"300 K": [0.0083, 0.082, 0.77, 5.1], "600 K": [0.011, 0.036, 0.35, 3.1], "900 K": [0.32, 0.2, 0.3, 2.6]}, "third": {"300 K": [0.0059, 0.059, 0.56, 4.1], "600 K": [0.0095, 0.029, 0.27, 2.4], "900 K": [0.32, 0.2, 0.22, 1.8]}}, "undoped_seebeck_coefficient_microvolt_per_K": {"600 K": -559, "900 K": -397}, "undoped_seebeck_coefficient_with_scattering_by_density_of_states_microvolt_per_K": {"600 K": -543, "900 K": -359}, "undoped_seebeck_coefficient_by_axis_microvolt_per_K": {"best conducting": {"600 K": -585, "900 K": -414}, "second": {"600 K": -528, "900 K": -392}, "third": {"600 K": -556, "900 K": -379}}, "undoped_conductivity_over_relaxation_time_1e18_per_ohm_m_s": {"600 K": 0.023, "900 K": 0.38}, "undoped_conductivity_over_relaxation_time_by_axis_1e18_per_ohm_m_s": {"best conducting": {"600 K": 0.028, "900 K": 0.45}, "second": {"600 K": 0.021, "900 K": 0.34}, "third": {"600 K": 0.021, "900 K": 0.34}}, "undoped_carriers_of_each_sign_per_cm3": {"600 K": 3.3e+17, "900 K": 6.4e+18}, "fermi_level_below_the_valence_band_top_eV": {"300 K": [-0.14, -0.08, -0.02, 0.05], "600 K": [-0.36, -0.25, -0.13, -0.01], "900 K": [-0.47, -0.42, -0.26, -0.07]}, "conductivity_mass_in_electron_masses": {"300 K": [3.4, 3.4, 3.6, 5.4], "600 K": [7.8, 7.8, 7.9, 9.0], "900 K": [11, 11, 11, 11]}, "seebeck_mass_in_electron_masses": {"300 K": [4.3, 4.3, 4.5, 5.1], "600 K": [5.8, 5.8, 5.8, 6.0], "900 K": [6.2, 6.2, 6.2, 6.3]}, "highest_power_factor_over_relaxation_time_1e10_W_per_m_K2_s": {"300 K": 9.8, "600 K": 16, "900 K": 20}, "doping_at_that_power_factor_per_cm3": {"300 K": 6e+20, "600 K": 1e+21, "900 K": 1e+21}, "seebeck_coefficient_at_that_power_factor_microvolt_per_K": {"300 K": 168, "600 K": 226, "900 K": 280}, "gap_of_these_bands_eV": 0.67}, "ground_state": {"method": "r²SCAN+rVV10", "program": "dft", "energy_above_hull_meV_per_atom": 90, "magnetic_order": "none"}, "notes_on_the_results": {"notes": ["The undoped crystal's own electrons and holes change the coefficient by 10 μV/K or more up to 10¹⁹ per cm³ at 600 K and up to 10²⁰ at 900 K, and the second set's often at heavier doping and lower temperature too. Those values, of which some even have their sign reversed, hang on the gap, and on giving electrons and holes the same relaxation time. r²SCAN usually makes a gap too narrow. HSE06 gives these bands a gap of 0.93 eV.", "The bands have a gap of 0.67 eV, against a gap of 0.77 eV without spin–orbit coupling.", "Within 0.3 eV of their top, the valence bands have maxima at the zone-boundary point k = (0.5, 0, 0) (one valley), at the zone-boundary point k = (0, 0.5, 0.5) (one valley), at the zone-boundary point k = (0, 0.5, 0.5) (one valley, 0.06 eV lower), at the zone-boundary point k = (0.5, 0, 0) (one valley, 0.09 eV lower) and further off at other points. Here k is in the reciprocal axes of the conventional cell. Valleys with a barrier of under 15 meV between them count as one.", "The undoped values hang on the gap, and the coefficient above all on the assumption that electrons and holes have the same relaxation time. At 300 K the gap is too wide for the sums to give them.", "The highest power factor is sought among the dopings of 10¹⁷ to 10²¹ per cm³ that give the coefficient the carriers' own sign, and leave the Fermi level within 0.5 eV of the gap. At 600 and 900 K it is still rising at one of those limits.", "The remaining notes are on the crystal's structure and ground state.", "At its size, the gap in r²SCAN+rVV10 is typically 20 to 40% too narrow, by our tests, and can be under half the real one."]}, "run_times": {"this_property": ["r²SCAN single point, 2 runs (8 atoms): 10 s (32 k-points) and 19 s (140 k-points) on 4 vCPUs (AMD EPYC).", "r²SCAN single point with band energies (8 atoms, 80 k-points, bands at 139 k-points): 23 s on 16 vCPUs (AMD EPYC).", "r²SCAN single point with band energies (8 atoms, 80 k-points, bands at 51 k-points): 23 s on 4 vCPUs (AMD EPYC).", "r²SCAN+SOC single point with band energies, 3 runs (8 atoms, 60 k-points): from 15 s (bands at 44 k-points) to 32 s (bands at 121 k-points) on 16 vCPUs (AMD EPYC), summing to 67 s.", "BoltzTraP2, band interpolation and Boltzmann transport (8 atoms, 10 bands, 194 irreducible k-points): 5 s on 4 vCPUs (AMD EPYC).", "BoltzTraP2, band interpolation and search for valleys (8 atoms, 10 bands, 194 irreducible k-points): 3 s on 4 vCPUs (AMD EPYC).", "Together these used 28 vCPU-minutes."]}}